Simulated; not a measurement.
{"formula": "C14H12CdO7", "space_group": "Ima2", "property": "refractive index and optical absorption", "method": {"name": "r²SCAN+rVV10 by independent particles, moved to HSE06's gap, without excitons, local fields, phonons or spin–orbit coupling", "program": "dft", "known_error": "In our tests on 54 crystals with direct gaps over 1.2 eV, it missed the refractive index measured below the gap by 3% on average, while Abbe numbers were about a quarter too high, and absorption near the edge was often only half the measured."}, "notes": ["Local fields, which are strong in a molecule or a molecular ion, would lower the index most along its bonds, and can halve the birefringence, though they hardly changed a carbonate's.", "Coordinates of k are in the reciprocal axes of the conventional cell.", "The remaining notes are on the crystal's structure and ground state.", "The gap in r²SCAN+rVV10 is typically 20 to 30% too narrow, by our tests."], "caution": "The crystal's structure or ground state is in some doubt; see the notes after the results.", "values": {"refractive_index_at_long_wavelengths": 1.78, "electronic_permittivity": 3.15, "refractive_index_at_589_nm": 1.83, "refractive_index_at_589_nm_by_polarisation": {"along a": 2.03, "along b": 1.61, "along c": 1.82}, "birefringence_at_long_wavelengths": 0.362, "birefringence_at_589_nm": 0.427, "abbe_number": 19, "onset_of_direct_absorption_at_1_per_μm_eV": 4.3, "onset_above_band_gap_eV": 0.01, "onset_of_direct_absorption_at_10_per_μm_eV": 4.3, "direct_absorption_at_589_nm_per_μm": 0, "efficiency_of_an_ideal_solar_cell_0.5_μm_thick_by_direct_absorption_percent": 0.0}, "structure": {"cell": {"a": 30.715, "b": 7.669, "c": 5.666}, "sites": [["Cd", "4b", 0.25, 0.0579, -0.0045], ["H", "8c", 0.0187, 0.1455, 0.1463], ["H", "8c", 0.0676, 0.6389, 0.2428], ["H", "8c", 0.0935, 0.1576, 0.9796], ["H", "8c", 0.1426, 0.6185, 0.0792], ["H", "8c", 0.2253, 0.7269, 0.8171], ["H", "8c", 0.2249, 0.0941, 0.5187], ["C", "8c", 0.0392, 0.0008, 0.4536], ["C", "8c", 0.0457, 0.0845, 0.2379], ["C", "8c", 0.0737, 0.5754, 0.0752], ["C", "8c", 0.0874, 0.0917, 0.1454], ["C", "8c", 0.1153, 0.5644, 0.9828], ["C", "8c", 0.1225, 0.0187, 0.2668], ["C", "8c", 0.1671, 0.0327, 0.1693], ["O", "4a", 0, 0, 0.5704], ["O", "4b", 0.25, 0.1501, 0.5977], ["O", "4b", 0.25, 0.6946, 0.2938], ["O", "8c", 0.1736, 0.0931, 0.9668], ["O", "8c", 0.199, 0.5204, 0.7983]], "relaxed_in": "r²SCAN+rVV10", "starting_structure": "a measured one from the Crystallography Open Database"}, "ground_state": {"method": "r²SCAN+rVV10", "program": "dft", "energy_above_hull_meV_per_atom": 166, "magnetic_order": "none"}, "notes_on_the_results": {"notes": ["Every transition is moved up by 0.77 eV, which makes the least direct gap 4.30 eV, as in HSE06. That is also its band gap, to within 0.02 eV.", "The transition across r²SCAN+rVV10's least direct gap, at a point near k = (1, 0, 0.39), is allowed: its Kane energy 2|p|²/m is 1.72 eV, as a mean over polarisations (5.1 along a, 0.01 along b and 0.00 along c). That is summed over the 2 transitions within about 0.03 eV of the lowest.", "Some polarisation reaches 1 per μm at 4.30 eV, and each has done so by 4.67 eV. But they don't all reach it at once until 4.88 eV. By axis, it is first reached at 4.30 eV along a, 4.34 eV along b and 4.67 eV along c.", "Up to 11 eV, the mean ε₂, smoothed by 0.1 eV, has peaks of 4.4 at 4.4 eV, 4.0 at 5.9 eV and 1.7 at 8.3 eV.", "The onsets share the error of HSE06's gap. In our tests on crystals other than halides to which it gave 4 to 6 eV, HSE06 missed 14 measured band gaps by 0.4 eV on average, nearly always too narrow, and 28 edges of absorption by as much, either way.", "The remaining notes are on the crystal's structure and ground state.", "Its volume ends 5% smaller than in the measured structure from which it began."]}, "run_times": {"this_property": ["HSE06 single point with band energies (68 atoms, 15 k-points, bands at 8 k-points): 58 s on 32 vCPUs (AMD EPYC).", "r²SCAN+rVV10 single point with independent-particle optics (68 atoms, 25 k-points, 293 bands, k·p interpolation between the k-points): 62 s on 16 vCPUs (AMD EPYC).", "r²SCAN+rVV10 single point with independent-particle optics (68 atoms, 25 k-points, 1 k-point for the optics, 102 empty bands): 47 s on 16 vCPUs (AMD EPYC).", "Together these used 60 vCPU-minutes."]}}